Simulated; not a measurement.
{"formula": "ZrB12", "space_group": "Fm-3m", "property": "relaxed structure and ground state", "method": {"name": "optB88-vdW", "program": "VASP 6.6.1", "in_general": "The crystal is relaxed with density functional theory in VASP, a plane-wave PAW code, using optB88-vdW, a nonlocal van der Waals functional, with spin. DFT starts from a learned potential's guess (PET-MAD or PET-OMat) where that lies near the starting structure, and from the starting structure too where the guess goes far. A few collinear magnetic orders are tried wherever a moment survives, and the relaxation keeps the starting symmetry unless such an order lowers it. All this is at 0 K, for perfectly ordered crystals, without zero-point energy, spin–orbit coupling or a Hubbard U. VASP gives the energies, forces and stresses, and our own optimiser moves the atoms and the cell, with the stress corrected for the finite cutoff."}, "structure": {"cell": {"a": 7.408}, "sites": [["Zr", "4a", 0, 0, 0], ["B", "48i", 0.5, 0.1698, 0.1698]], "relaxed_in": "optB88-vdW", "starting_structure": "a measured one from the Crystallography Open Database", "before_relaxation": {"space_group": "Fm-3m", "cell": {"a": 7.408}, "sites": [["Zr", "4a", 0, 0, 0], ["B", "48i", 0.5, 0.1698, 0.1698]]}}, "values": {"volume_Å3_per_atom": 7.82, "density_g_per_cm3": 3.61, "formation_energy_eV_per_atom": -0.234, "band_gap_eV": 0.0, "magnetic_order": "none"}, "measured": ["Measured at 293 K: a = 7.408 Å (Zeitschrift für Kristallographie - New Crystal Structures 217, 301, 2002; COD 8100741). The relaxed volume is the same. In the measured cell, the relaxed fractional coordinates put every atom within 0.01 Å of its measured place."], "notes_on_the_results": {"notes": ["Relaxed ZrB₁₂: space group Fm-3m, 13 atoms in the primitive cell, 7.82 Å³ per atom, 3.61 g/cm³", "Neighbours: Zr has 24 B at 2.75 Å. B has 5 B (1 at 1.68 and 4 at 1.78 Å) and 2 Zr at 2.75 Å.", "Formation energy: −0.234 eV per atom, from hcp Zr (space group P6_3/mmc) and α-rhombohedral B (space group R-3m).", "Magnetism: no moments survive from a start with parallel spins.", "Band gap (optB88-vdW): none, so it is a metal. The density of states at the Fermi level, averaged over about 0.1 eV, is 0.10 per eV per atom."]}, "run_times": {"this_calculation": ["VASP, optB88-vdW single point, 2 runs (13 atoms): 28 s (4×4×4 k-mesh, spin-polarised, light settings) and 46 s (432 k-points) on 16 vCPUs (Intel Xeon).", "The learned potential PET-OMat, finite-difference Hessian to precondition DFT's relaxation (13 atoms): 12 s on 4 vCPUs (AMD EPYC).", "VASP, optB88-vdW relaxation (13 atoms, 6×6×6 k-mesh, 3 steps): 66 s on 16 vCPUs (Intel Xeon).", "VASP, optB88-vdW single point with band energies (13 atoms, 432 k-points, bands at 45 k-points): 47 s on 16 vCPUs (Intel Xeon).", "Together these used 51 vCPU-minutes."]}}